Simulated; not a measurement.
{"formula": "YScRuIn", "space_group": "P4mm", "property": "Mössbauer parameters", "of": {"nucleus": "99Ru"}, "method": {"name": "r²SCAN", "program": "dft", "known_error": "In our tests its isomer shifts missed 11 measured ones by 0.06 mm/s on average, of a range of 1.9."}, "notes": ["The parameters are for atoms at rest. Velocities are for the γ ray of 89.4 keV. The coupling is eQVzz, for the excited level's tabulated quadrupole moment Q of +231 mb (Stone, IAEA, INDC(NDS)-0833, 2021).", "The isomer shift is against Ru metal, from the density at the nucleus by a straight line that is fitted to the measured shifts of 11 sites. Four of those are complex ions, which we calculated in salts of our own choice. We haven't compared this nucleus's calculated couplings with measured ones.", "Spin–orbit coupling is left out, which can move the gradients at and beside In. In our tests it moved some heavy elements' by next to nothing, and Bi's in Bi₂Se₃ by over half."], "structure": {"cell": {"a": 3.386, "c": 7.402}, "sites": [["Y", "1a", 0, 0, 0], ["Sc", "1a", 0, 0, 0.4248], ["Ru", "1b", 0.5, 0.5, 0.2377], ["In", "1b", 0.5, 0.5, 0.6886]], "relaxed_in": "r²SCAN", "starting_structure": "a calculated one from the Alexandria database"}, "values": {"sites": {"Ru": {"isomer_shift_mm_per_s": -0.11, "quadrupole_coupling_mm_per_s": 0.33, "Vzz_1e21_V_per_m2": 4.24, "asymmetry": 0, "Vzz_axis": "along c"}}}, "ground_state": {"method": "r²SCAN", "program": "dft", "energy_above_hull_meV_per_atom": 20, "magnetic_order": "none"}, "notes_on_the_results": {"notes": ["By Löwdin's projections, Ru's d orbitals hold 7.50 electrons, and dxy + dx²−y² − (dxz + dyz)/2 − dz² is −0.06, with z along the axis of Vzz. These counts move charge from anions to cations, so they compare only between sites with like neighbours, and to about 0.03 electron. A positive imbalance makes Vzz more positive, but uneven p orbitals, which aren't counted, often outweigh it."]}, "run_times": {"this_property": ["r²SCAN single point with electric field gradients (4 atoms, 11,638 k-points): 23 s on 16 vCPUs (AMD EPYC).", "r²SCAN single point with electric field gradients (4 atoms, 4,624 k-points): 37 s on 4 vCPUs (AMD EPYC).", "r²SCAN single point (4 atoms, 2,352 k-points): 33 s on 4 vCPUs (AMD EPYC).", "Together these used 11 vCPU-minutes."]}}